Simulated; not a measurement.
{"formula": "CdInAsS", "space_group": "R3m", "property": "Seebeck coefficient against doping and temperature", "of": {"carriers": "holes"}, "method": {"name": "Boltzmann equation at a constant relaxation time, on r²SCAN's bands with spin–orbit coupling and without rVV10", "program": "The DFT code and BoltzTraP2 26.3.1", "known_error": "In our tests on 18 doped crystals with gaps under 1 eV in r²SCAN, it missed 76 measured coefficients by 24 μV/K in the median, and nine in ten by under 100."}, "notes": ["BoltzTraP2 interpolated the bands from 151 k-points that symmetry leaves distinct, and misses further points near the edges by about 1 meV.", "Each mass is that of one parabolic band with as many holes and the same conductivity or Seebeck coefficient. Those are of the holes alone, and count the undoped crystal's own among them.", "The values without an axis are for grains of all orientations side by side.", "While one sign of carrier conducts, the coefficient depends on how the relaxation time changes with energy, and not on its length. The second set of values has scattering in proportion to the density of states, which in doped crystals missed measurements by more, nearly always falling short, and sometimes had the wrong sign.", "Doping only moves the Fermi level in the static crystal's bands, which is crude at 10²¹ per cm³. Phonon drag and polarons are left out, and whether the crystal can be so doped or so heated isn't calculated."], "caution": "Some of these results are doubtful; see the notes after them.", "structure": {"cell": {"a": 4.232, "c": 20.628}, "sites": [["Cd", "3a", 0, 0, 0], ["In", "3a", 0, 0, 0.4981], ["As", "3a", 0, 0, 0.8733], ["S", "3a", 0, 0, 0.3753]], "relaxed_in": "r²SCAN+rVV10", "starting_structure": "a calculated one, made by putting other elements into a structure from the Materials Project or the Crystallography Open Database and relaxing it with the learned potential PET-OMat"}, "values": {"net_doping_per_cm3": [1e+18, 1e+19, 1e+20, 1e+21], "seebeck_coefficient_microvolt_per_K": {"300 K": [361, 186, 90, 36], "600 K": [482, 319, 167, 66], "900 K": [-5, 377, 227, 94]}, "seebeck_coefficient_with_scattering_by_density_of_states_microvolt_per_K": {"300 K": [268, 94, 15, 20], "600 K": [117, 198, 63, 36], "900 K": [-297, 1, 110, 50]}, "seebeck_coefficient_by_axis_microvolt_per_K": {"a": {"300 K": [360, 185, 90, 36], "600 K": [488, 319, 167, 66], "900 K": [67, 383, 227, 92]}, "c": {"300 K": [396, 216, 91, 31], "600 K": [349, 330, 165, 76], "900 K": [-323, 251, 231, 138]}}, "conductivity_over_relaxation_time_1e18_per_ohm_m_s": {"300 K": [0.1, 0.86, 5.2, 36], "600 K": [0.064, 0.59, 4.8, 35], "900 K": [0.16, 0.5, 4.3, 34]}, "conductivity_over_relaxation_time_by_axis_1e18_per_ohm_m_s": {"a": {"300 K": [0.15, 1.2, 7.5, 51], "600 K": [0.091, 0.86, 6.8, 51], "900 K": [0.2, 0.71, 6.2, 49]}, "c": {"300 K": [0.0093, 0.089, 0.69, 3.8], "600 K": [0.0083, 0.07, 0.6, 4.0], "900 K": [0.09, 0.07, 0.54, 4.4]}}, "undoped_seebeck_coefficient_microvolt_per_K": {"300 K": -447, "600 K": -276, "900 K": -194}, "undoped_seebeck_coefficient_with_scattering_by_density_of_states_microvolt_per_K": {"300 K": -774, "600 K": -396, "900 K": -262}, "undoped_seebeck_coefficient_by_axis_microvolt_per_K": {"a": {"300 K": -349, "600 K": -223, "900 K": -150}, "c": {"300 K": -822, "600 K": -453, "900 K": -331}}, "undoped_conductivity_over_relaxation_time_1e18_per_ohm_m_s": {"300 K": 9.1e-05, "600 K": 0.026, "900 K": 0.22}, "undoped_conductivity_over_relaxation_time_by_axis_1e18_per_ohm_m_s": {"a": {"300 K": 0.00011, "600 K": 0.029, "900 K": 0.25}, "c": {"300 K": 5.6e-05, "600 K": 0.018, "900 K": 0.16}}, "undoped_carriers_of_each_sign_per_cm3": {"300 K": 190000000000000.0, "600 K": 6.8e+16, "900 K": 6.9e+17}, "fermi_level_below_the_valence_band_top_eV": {"300 K": [-0.04, 0.03, 0.13, 0.38], "600 K": [-0.17, -0.05, 0.1, 0.37], "900 K": [-0.3, -0.15, 0.05, 0.36]}, "conductivity_mass_in_electron_masses": {"300 K": [0.28, 0.33, 0.54, 0.79], "600 K": [0.45, 0.47, 0.59, 0.8], "900 K": [0.58, 0.59, 0.65, 0.82]}, "seebeck_mass_in_electron_masses": {"300 K": [0.35, 0.4, 0.68, 1.2], "600 K": [0.57, 0.59, 0.77, 1.1], "900 K": [0.76, 0.77, 0.87, 1.1]}, "highest_power_factor_over_relaxation_time_1e10_W_per_m_K2_s": {"300 K": 4.7, "600 K": 17, "900 K": 32}, "doping_at_that_power_factor_per_cm3": {"300 K": 5e+20, "600 K": 5e+20, "900 K": 6e+20}, "seebeck_coefficient_at_that_power_factor_microvolt_per_K": {"300 K": 51, "600 K": 91, "900 K": 118}, "with_a_coefficient_of_at_least_100_microvolt_per_K": {"highest_power_factor_over_relaxation_time_1e10_W_per_m_K2_s": {"300 K": 3.9, "600 K": 17}, "doping_at_that_power_factor_per_cm3": {"300 K": 7e+19, "600 K": 4e+20}, "seebeck_coefficient_at_that_power_factor_microvolt_per_K": {"300 K": 101, "600 K": 102}}, "gap_of_these_bands_eV": 0.47}, "ground_state": {"method": "r²SCAN+rVV10", "program": "dft", "energy_above_hull_meV_per_atom": 20, "magnetic_order": "none"}, "notes_on_the_results": {"notes": ["The undoped crystal's own electrons and holes change the coefficient by 10 μV/K or more up to 10¹⁸ per cm³ at 600 K and up to 10¹⁹ at 900 K, and the second set's often at heavier doping and lower temperature too. Those values, of which some even have their sign reversed, hang on the gap, and on giving electrons and holes the same relaxation time. r²SCAN usually makes a gap too narrow. HSE06 gives these bands a gap of 0.80 eV.", "The bands have a gap of 0.47 eV, against a gap of 0.58 eV without spin–orbit coupling.", "Within 0.3 eV of their top, the valence bands have maxima at Γ (one valley) and at Γ (one valley, 0.20 eV lower).", "The undoped values hang on the gap, and the coefficient above all on the assumption that electrons and holes have the same relaxation time. At 300 and 600 K they hold only for a perfect crystal, since a real one's defects can outnumber so few carriers.", "The highest power factor is sought among the dopings of 10¹⁷ to 10²¹ per cm³ that give the coefficient the carriers' own sign, and leave the Fermi level within 0.5 eV of the gap. At 300 and 600 K its coefficient is under 100 μV/K in size, so the carriers' own conduction of heat would leave a poor thermoelectric.", "The remaining notes are on the crystal's structure and ground state.", "At its size, the gap in r²SCAN+rVV10 is typically 20 to 40% too narrow, by our tests, and can be under half the real one."]}, "run_times": {"this_property": ["r²SCAN single point, 2 runs (4 atoms): 3 s (108 k-points) and 4 s (392 k-points) on 4 vCPUs.", "r²SCAN single point with band energies, 4 runs (4 atoms, 242 k-points): from 5 s (bands at 19 k-points) to 9 s (bands at 150 k-points) on 4 vCPUs (Intel Xeon), summing to 28 s.", "r²SCAN+SOC single point with band energies, 4 runs (4 atoms, 196 k-points): from 30 s (bands at 48 k-points) to 49 s (bands at 56 k-points) on 4 vCPUs (AMD EPYC), summing to 2.6 min.", "BoltzTraP2, band interpolation and Boltzmann transport (4 atoms, 8 bands, 151 irreducible k-points): 12 s on 4 vCPUs (AMD EPYC).", "BoltzTraP2, band interpolation and search for valleys (4 atoms, 8 bands, 151 irreducible k-points): 12 s on 4 vCPUs (AMD EPYC).", "Together these used 14 vCPU-minutes."]}}